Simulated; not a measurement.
{"property": "hyperfine couplings of a paramagnetic defect, as ESR and ENDOR would see them", "host": "wurtzite AlN", "formula": "AlN", "defect": "Mg on a site of Al next to a vacancy of Al", "symbol": "Mg_Al–v_Al", "charge": -1, "spin_S": "3/2", "method": "Every coupling is calculated by DFT, and not measured, in the plane-wave PAW program VASP 6.6.1 (a patched build), with the tensors as in Szász, Hornos, Marsman and Gali (Phys. Rev. B 88, 075202). Each is under its method's name: the screened hybrid HSE06; DD-PBE0, an unscreened hybrid with a share of 1/ε∞ = 0.236 of exact exchange (with ε∞ from r²SCAN in our DFT code); the meta-GGA r²SCAN; or the GGA PBEsol. With less exact exchange a trapped carrier tends to spread further. The cell has 160 sites, on r²SCAN's lattice from our DFT code, with the Γ point alone, a cutoff of 405 eV and the PAW files Al_GW, Mg_pv and N. The starting structure and the spin came from an earlier search over sites, shapes and spins, in r²SCAN and HSE06 in our DFT code. HSE06 relaxed it at that spin, aiming at forces under 0.05 eV/Å. Each method was then made self-consistent at that one structure and spin, from HSE06's orbitals. To show the one k-point's error, which is probably smaller in the hybrids, PBEsol was also run on a 2×2×2 Monkhorst–Pack mesh. The contact term includes VASP's perturbative term for the core's polarisation at N, which VASP finds with a GGA's potential in every method. It leaves out the frozen core's polarisation at Al and Mg. No zero-field splitting is given, since this method can't give one for spins on heavier atoms or on separate anions. The calculation is scalar-relativistic, with no spin–orbit coupling, and so has no g shift and no orbital term. It has no vibrations either. Nuclear spins, moments and abundances are from EasySpin's table, after Stone (IAEA INDC(NDS)-0658 and 0650).", "lab_check": "For nuclei other than transition-metal guests' own, the method passed its check against 73 measured couplings of 45 centres: HSE06's median error in a coupling's size was 7%, with 65 within 30%. DD-PBE0's was 7%, r²SCAN's 10% and PBEsol's 19%. HSE06's median error in 16 measured quadrupole couplings' sizes was 8%, and 58 of 71 centres had the point group of their source's model. Signs weren't checked, and many of the measured values were read from abstracts or from others' tables. Another 8 measured centres have no finished calculation.", "known_error": "In tests in HSE06 on a few centres, the largest coupling of the atom with the most spin changed by up to 7% in a cell twice as large (5 centres, in SiC, AlN, Si₃N₄ and HfO₂), by up to 3% with a higher cutoff and finer grids (9 centres), and by under 1% when relaxed further (10). In the first two of those tests, weaker couplings changed by up to 11% and 6%. All of those were at the Γ point. For five more centres in smaller cells of InGaZnO₄, In₂O₃ and ZnO, three of them at a mean-value point, the higher cutoff and finer grids changed none by over 4%. In narrower gaps the spin reaches further, and the errors are larger: for Se⁺ in Si, in PBEsol, 512 sites on a mesh changed the nearest Si's coupling by about 20%, and a weaker one by over a factor of two. Each PAW file was tested on a few small radicals or free ions, against all-electron X2C in PySCF in the same functional, with the coupling's operator by our own code. Each isotope below has VASP's error in a for the worst test with s-like spin, and for the worst with pure p or d spin, whose a comes from polarisation alone, where there was such a test. Those errors are percentages of the all-electron HSE06 value, and a positive one lies on the side away from zero. With p or d spin, much of r²SCAN's and PBEsol's difference from HSE06 in a is this error in the core's treatment, so b and the atoms' spins compare the functionals more fairly. The field gradients weren't tested in that way. Quadrupole couplings of B, Zn, Ga, Ge and In may be somewhat off. Searching 61 defects again, with three times the random moves, found a lower state at 7 of their 183 stable charges (4%).", "definitions": "Couplings are for H = S·A·I, with the state's whole spin S, and include the sign of the isotope's magnetic moment. The isotropic part a is the contact term. The axial part b is half of the dipolar principal value of largest size, so an axial tensor has a + 2b along its axis and a − b across it. At g = 2, 28.0 MHz splits a line by 1 mT. Vzz is the electric field gradient's principal value of largest size, and η is |Vxx − Vyy|/|Vzz|. In the methods other than HSE06, b and Vzz are from the principal values whose axes lie nearest to HSE06's. An atom's spin is the net spin, in electrons, of all the space that is nearer to it than to any other atom, so a vacancy's is shared among its neighbours. The parts by angular momentum are those within its PAW sphere, which misses much of a diffuse orbital and can take in some of a neighbour's. Places are in Å from the defect's middle. They and the axes are in the Cartesian frame of the primitive cell below. A small v is a vacancy.", "notes": ["Another state, with Sz = 1/2, was relaxed too, and in HSE06 lies 0.08 eV above this one. That one has opposed spins, and so is a mixture of spin states, whose own energies usually lie further apart.", "The quadrupole coupling of Al may be somewhat too small, through its PAW file."], "structure_in_HSE06": {"in_words": "One Mg lies on a 4-fold site of Al, with 4 N at 2.00 to 2.03 Å. A 4-fold site of Al is empty, 3.06 Å from the Mg.", "atoms_as_element_x_y_z_spin": ["Mg -0.76 -0.44 -1.25 0.00", "N 0.89 0.51 -1.88 0.01", "N -0.97 -0.56 0.76 0.81", "N -2.45 0.51 -1.86 0.01", "N 0.76 0.44 3.29 0.35", "N -0.79 -2.38 -1.86 0.01", "N 2.51 -0.57 0.59 0.76", "N 0.76 2.47 0.59 0.76"]}, "spin_on_all_atoms_by_element": {"HSE06": {"Al": 0.02, "Mg": 0.0, "N": 2.98}, "DD-PBE0": {"Al": 0.02, "Mg": 0.0, "N": 2.98}, "r²SCAN": {"Al": 0.01, "Mg": 0.0, "N": 2.99}, "PBEsol": {"Al": 0.07, "Mg": 0.01, "N": 2.93}, "PBEsol on the mesh": {"Al": 0.07, "Mg": 0.01, "N": 2.92}}, "isotopes": {"²⁵Mg": {"I": "5/2", "γ/2π_MHz/T": -2.608, "Q_barn": 0.199, "natural_abundance_percent": 10.0, "tests_on_radicals": {"with s-like spin": {"all_electron_a_in_HSE06_MHz": -177, "VASP's_error_percent": {"HSE06": 0, "r²SCAN": -6, "PBEsol": 0}}, "VASP's_error_in_b_in_HSE06_percent": 1}}, "¹⁴N": {"I": "1", "γ/2π_MHz/T": 3.078, "Q_barn": 0.02044, "natural_abundance_percent": 99.632, "tests_on_radicals": {"with s-like spin": {"all_electron_a_in_HSE06_MHz": 127, "VASP's_error_percent": {"HSE06": 2, "r²SCAN": 13, "PBEsol": 5}}, "with pure p spin": {"all_electron_a_in_HSE06_MHz": 26.2, "VASP's_error_percent": {"HSE06": 6, "r²SCAN": 67, "PBEsol": 22}}, "VASP's_error_in_b_in_HSE06_percent": 3}}, "²⁷Al": {"I": "5/2", "γ/2π_MHz/T": 11.103, "Q_barn": 0.1466, "natural_abundance_percent": 100.0, "tests_on_radicals": {"with s-like spin": {"all_electron_a_in_HSE06_MHz": 640, "VASP's_error_percent": {"HSE06": -1, "r²SCAN": -5, "PBEsol": 0}}, "with pure p spin": {"all_electron_a_in_HSE06_MHz": -118, "VASP's_error_percent": {"HSE06": 4, "r²SCAN": 11, "PBEsol": -4}}, "VASP's_error_in_b_in_HSE06_percent": 0}}}, "about_the_shells": "No symmetry was imposed on the runs. The approximate point group has those of the crystal's operations that keep the nearby atoms within 0.07 Å (0.2 Å in a flexible network, if its bonds match), and the main spins and their couplings within 15%, in HSE06 or on a mesh if one was run. Spins and tensors are averaged over it, since the supercell and its k-point often have less symmetry than the defect. Where they split like nuclei by more than that, the group found is too low. A shell is the nuclei of one element that lie about as far from the defect's middle and whose principal values match within about 5% of the largest, by symmetry or by chance. Its values are their mean, and its place, neighbours and axis are those of one of them. Only the defect's own atoms, those with the most spin and the most strongly coupled are given, and none that lies nearly as close to the defect's image in the next cell. The values are for one frozen structure, whose spin can be gathered on fewer atoms than ESR finds. A real centre that hops or tunnels between like distortions shows their average, and one on another of the host's sites may differ.", "approximate_point_group": "Cs", "shells": [{"nucleus": "²⁵Mg", "count": 1, "role": "the defect's own", "place_Å": "-0.76 -0.44 -1.25", "from_the_nearest_atom_with_the_most_spin_Å": 2.02, "neighbours": "4 N at 2.00 to 2.03 Å", "spin_on_each_atom": {"HSE06": 0.004, "DD-PBE0": 0.004, "r²SCAN": 0.002, "PBEsol": 0.005, "PBEsol on the mesh": 0.005}, "spin_in_its_sphere_in_HSE06": {"s": -0.001, "d": 0.002}, "isotropic_a_MHz": {"HSE06": 0.97, "DD-PBE0": 0.96, "r²SCAN": 1.02, "PBEsol": 0.95, "PBEsol on the mesh": 0.92}, "axial_b_MHz": {"HSE06": -0.15, "DD-PBE0": -0.15, "r²SCAN": -0.14, "PBEsol": -0.16, "PBEsol on the mesh": -0.15}, "principal_values_in_HSE06_MHz": [1.17, 1.09, 0.67], "axis_of_b_in_HSE06": "-0.33 -0.19 0.93", "quadrupole_coupling_eQVzz/h_MHz": {"HSE06": -3.81, "DD-PBE0": -3.79, "r²SCAN": -3.91, "PBEsol": -4.15, "PBEsol on the mesh": -4.0}, "η_in_HSE06": 0.91}, {"nucleus": "¹⁴N", "count": 1, "role": "the one with the most spin in HSE06", "place_Å": "-0.97 -0.56 0.76", "neighbours": "2 Al at 1.83 Å and 1 Mg at 2.02 Å", "spin_on_each_atom": {"HSE06": 0.806, "DD-PBE0": 0.804, "r²SCAN": 0.79, "PBEsol": 0.73, "PBEsol on the mesh": 0.733}, "spin_in_its_sphere_in_HSE06": {"s": 0.021, "p": 0.506}, "isotropic_a_MHz": {"HSE06": 10.1, "DD-PBE0": 9.9, "r²SCAN": 17.2, "PBEsol": 7.9, "PBEsol on the mesh": 7.98}, "core's_part_of_a_in_HSE06_MHz": -12.0, "axial_b_MHz": {"HSE06": 11.8, "DD-PBE0": 11.8, "r²SCAN": 11.7, "PBEsol": 10.1, "PBEsol on the mesh": 10.3}, "principal_values_in_HSE06_MHz": [33.7, -1.94, -1.52], "axis_of_b_in_HSE06": "0.78 0.45 0.43", "quadrupole_coupling_eQVzz/h_MHz": {"HSE06": 5.67, "DD-PBE0": 5.66, "r²SCAN": 5.51, "PBEsol": 4.81, "PBEsol on the mesh": 4.93}, "η_in_HSE06": 0.16}, {"nucleus": "¹⁴N", "count": 2, "place_Å": "2.51 -0.57 0.59", "from_the_nearest_atom_with_the_most_spin_Å": 3.49, "neighbours": "3 Al at 1.86 to 1.89 Å", "spin_on_each_atom": {"HSE06": 0.762, "DD-PBE0": 0.759, "r²SCAN": 0.73, "PBEsol": 0.647, "PBEsol on the mesh": 0.65}, "spin_in_its_sphere_in_HSE06": {"s": 0.02, "p": 0.484}, "isotropic_a_MHz": {"HSE06": 9.99, "DD-PBE0": 9.81, "r²SCAN": 16.5, "PBEsol": 7.07, "PBEsol on the mesh": 7.18}, "core's_part_of_a_in_HSE06_MHz": -11.5, "axial_b_MHz": {"HSE06": 11.6, "DD-PBE0": 11.6, "r²SCAN": 11.3, "PBEsol": 9.64, "PBEsol on the mesh": 9.69}, "principal_values_in_HSE06_MHz": [33.1, -1.61, -1.58], "axis_of_b_in_HSE06": "0.81 -0.47 -0.34", "quadrupole_coupling_eQVzz/h_MHz": {"HSE06": 5.09, "DD-PBE0": 5.08, "r²SCAN": 4.85, "PBEsol": 4.15, "PBEsol on the mesh": 4.18}, "η_in_HSE06": 0.02}, {"nucleus": "¹⁴N", "count": 1, "place_Å": "0.76 0.44 3.29", "from_the_nearest_atom_with_the_most_spin_Å": 3.23, "neighbours": "3 Al at 1.84 Å", "spin_on_each_atom": {"HSE06": 0.348, "DD-PBE0": 0.351, "r²SCAN": 0.381, "PBEsol": 0.42, "PBEsol on the mesh": 0.42}, "spin_in_its_sphere_in_HSE06": {"s": 0.014, "p": 0.239}, "isotropic_a_MHz": {"HSE06": 9.4, "DD-PBE0": 9.24, "r²SCAN": 12.3, "PBEsol": 7.53, "PBEsol on the mesh": 7.67}, "core's_part_of_a_in_HSE06_MHz": -5.69, "axial_b_MHz": {"HSE06": 5.47, "DD-PBE0": 5.51, "r²SCAN": 5.94, "PBEsol": 6.17, "PBEsol on the mesh": 6.18}, "principal_values_in_HSE06_MHz": [20.3, 3.98, 3.88], "axis_of_b_in_HSE06": "0.00 0.00 1.00", "quadrupole_coupling_eQVzz/h_MHz": {"HSE06": 2.02, "DD-PBE0": 2.04, "r²SCAN": 2.26, "PBEsol": 2.51, "PBEsol on the mesh": 2.49}, "η_in_HSE06": 0.0}, {"nucleus": "²⁷Al", "count": 2, "place_Å": "-0.79 -2.30 1.30", "from_the_nearest_atom_with_the_most_spin_Å": 1.83, "neighbours": "4 N at 1.83 to 1.90 Å", "spin_on_each_atom": {"HSE06": 0.004, "DD-PBE0": 0.004, "r²SCAN": 0.002, "PBEsol": 0.006, "PBEsol on the mesh": 0.006}, "spin_in_its_sphere_in_HSE06": {"s": -0.003, "p": -0.004, "d": 0.006}, "isotropic_a_MHz": {"HSE06": -9.27, "DD-PBE0": -9.19, "r²SCAN": -9.63, "PBEsol": -7.96, "PBEsol on the mesh": -7.36}, "axial_b_MHz": {"HSE06": 0.52, "DD-PBE0": 0.52, "r²SCAN": 0.45, "PBEsol": 0.55, "PBEsol on the mesh": 0.53}, "principal_values_in_HSE06_MHz": [-9.93, -9.66, -8.23], "axis_of_b_in_HSE06": "-0.34 0.84 -0.42", "quadrupole_coupling_eQVzz/h_MHz": {"HSE06": -4.35, "DD-PBE0": -4.36, "r²SCAN": -4.38, "PBEsol": -4.57, "PBEsol on the mesh": -4.58}, "η_in_HSE06": 0.08}, {"nucleus": "²⁷Al", "count": 2, "place_Å": "2.36 3.15 1.28", "from_the_nearest_atom_with_the_most_spin_Å": 5.01, "neighbours": "4 N at 1.86 to 1.89 Å", "spin_on_each_atom": {"HSE06": -0.001, "DD-PBE0": -0.001, "r²SCAN": -0.002, "PBEsol": 0.002, "PBEsol on the mesh": 0.002}, "spin_in_its_sphere_in_HSE06": {"s": -0.003, "p": -0.005, "d": 0.004}, "isotropic_a_MHz": {"HSE06": -9.18, "DD-PBE0": -9.12, "r²SCAN": -9.21, "PBEsol": -7.59, "PBEsol on the mesh": -7.08}, "axial_b_MHz": {"HSE06": 0.36, "DD-PBE0": 0.36, "r²SCAN": 0.29, "PBEsol": 0.33, "PBEsol on the mesh": 0.32}, "principal_values_in_HSE06_MHz": [-9.62, -9.47, -8.47], "axis_of_b_in_HSE06": "0.87 0.23 0.44", "quadrupole_coupling_eQVzz/h_MHz": {"HSE06": -2.79, "DD-PBE0": -2.8, "r²SCAN": -2.85, "PBEsol": -3.15, "PBEsol on the mesh": -3.09}, "η_in_HSE06": 0.81}, {"nucleus": "²⁷Al", "count": 2, "place_Å": "2.30 -2.30 1.28", "from_the_nearest_atom_with_the_most_spin_Å": 3.74, "neighbours": "4 N at 1.87 to 1.89 Å", "spin_on_each_atom": {"HSE06": -0.001, "DD-PBE0": 0.0, "r²SCAN": -0.002, "PBEsol": 0.002, "PBEsol on the mesh": 0.002}, "spin_in_its_sphere_in_HSE06": {"s": -0.003, "p": -0.005, "d": 0.004}, "isotropic_a_MHz": {"HSE06": -8.86, "DD-PBE0": -8.79, "r²SCAN": -8.89, "PBEsol": -7.21, "PBEsol on the mesh": -7.06}, "axial_b_MHz": {"HSE06": 0.36, "DD-PBE0": 0.36, "r²SCAN": 0.29, "PBEsol": 0.33, "PBEsol on the mesh": 0.33}, "principal_values_in_HSE06_MHz": [-9.3, -9.14, -8.14], "axis_of_b_in_HSE06": "0.28 0.85 -0.45", "quadrupole_coupling_eQVzz/h_MHz": {"HSE06": -3.27, "DD-PBE0": -3.27, "r²SCAN": -3.28, "PBEsol": -3.53, "PBEsol on the mesh": -3.45}, "η_in_HSE06": 0.79}, {"nucleus": "²⁷Al", "count": 2, "place_Å": "2.32 -0.44 -1.29", "from_the_nearest_atom_with_the_most_spin_Å": 3.88, "neighbours": "4 N at 1.83 to 1.90 Å", "spin_on_each_atom": {"HSE06": 0.003, "DD-PBE0": 0.003, "r²SCAN": 0.001, "PBEsol": 0.004, "PBEsol on the mesh": 0.004}, "spin_in_its_sphere_in_HSE06": {"s": -0.003, "p": -0.004, "d": 0.004}, "isotropic_a_MHz": {"HSE06": -7.48, "DD-PBE0": -7.42, "r²SCAN": -7.62, "PBEsol": -6.21, "PBEsol on the mesh": -6.26}, "axial_b_MHz": {"HSE06": 0.41, "DD-PBE0": 0.41, "r²SCAN": 0.34, "PBEsol": 0.34, "PBEsol on the mesh": 0.35}, "principal_values_in_HSE06_MHz": [-7.98, -7.8, -6.65], "axis_of_b_in_HSE06": "0.33 -0.20 0.92", "quadrupole_coupling_eQVzz/h_MHz": {"HSE06": -6.64, "DD-PBE0": -6.64, "r²SCAN": -6.42, "PBEsol": -6.49, "PBEsol on the mesh": -6.49}, "η_in_HSE06": 0.66}], "agreement_between_methods": {"about": "Each is against HSE06. The overlap is 1 − Σ|s − s′|/Σ(|s| + |s′|) over all atoms, and is 1 where their spins are the same. The counts and the mean are over the shells above that have a principal value of 5 MHz or more in HSE06, and the mean is of the changes' sizes, in the principal value whose axis lies nearest to that of HSE06's largest. DD-PBE0 has nearly HSE06's share of exact exchange in this host, so their agreement is little test.", "DD-PBE0": {"overlap_of_the_atoms'_spins": 1.0, "shells_with_the_same_sign_of_a": "7 of 7", "same_strongest_shell": true, "mean_change_in_the_largest_principal_value_percent": 1}, "r²SCAN": {"overlap_of_the_atoms'_spins": 0.97, "shells_with_the_same_sign_of_a": "7 of 7", "same_strongest_shell": true, "mean_change_in_the_largest_principal_value_percent": 9}, "PBEsol": {"overlap_of_the_atoms'_spins": 0.9, "shells_with_the_same_sign_of_a": "7 of 7", "same_strongest_shell": true, "mean_change_in_the_largest_principal_value_percent": 14}}, "host_crystal": {"space_group": "P6_3mc", "primitive_cell_Å": ["3.1071 0.0000 0.0000", "-1.5536 2.6908 0.0000", "0.0000 0.0000 4.9789"], "supercell_matrix": [[-4, 0, 0], [1, -2, 2], [2, 5, 0]], "nearest_image_Å": 12.4}, "run_times": ["a rough start in PBEsol or PBEsol+U, an HSE06 relaxation, and the couplings in HSE06 and then in the three other methods, and in PBEsol on a mesh, in VASP (159 atoms): 3,627 s on 16 vCPUs (AMD EPYC).", "a rough start in PBEsol or PBEsol+U and an HSE06 relaxation of the other state, in VASP (159 atoms): 1,452 s on 16 vCPUs (AMD EPYC)."]}